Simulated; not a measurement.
{"formula": "Zr3Zn3Al", "space_group": "Imm2", "property": "plasma frequency and Fermi velocity", "method": {"name": "r²SCAN", "program": "The DFT code and BoltzTraP2 26.3.1", "known_error": "In our tests on 28 metals, its plasma frequencies missed the measured ones by 13% in the median and were mostly too high, most of all in the magnets Fe and FeSn, at 1.7 and 2.6 times the measured."}, "notes": ["BoltzTraP2 interpolated the bands from 777 irreducible k-points. The sums over the Fermi surface are at 300 K, without spin–orbit coupling. The plasma frequency is Drude's, unscreened. All electrons are taken to have one mean free path λ, which isn't calculated. Correlations that make electrons heavier are left out.", "These are the figures of the magnetic order that is given, and can change much with that order."], "caution": "The crystal's structure or ground state is in some doubt; see the notes after the results.", "values": {"plasma_frequency_eV": 3.4, "rms_fermi_velocity_1e5_m_per_s": 3.34, "resistivity_times_mean_free_path_1e-16_ohm_m2": 16.5, "lowest_plasma_frequency_eV": 1.94, "highest_plasma_frequency_eV": 4.8, "resistivity_times_mean_free_path_along_best_axis_1e-16_ohm_m2": 8.72, "resistivity_times_mean_free_path_along_worst_axis_1e-16_ohm_m2": 49.9, "spin_polarisation_of_current_percent": 33}, "structure": {"cell": {"a": 3.294, "b": 4.213, "c": 18.446}, "sites": [["Zr", "2a", 0, 0, 0], ["Zr", "2a", 0, 0, 0.3994], ["Zr", "2b", 0, 0.5, 0.1969], ["Zn", "2a", 0, 0, 0.558], ["Zn", "2a", 0, 0, 0.8399], ["Zn", "2b", 0, 0.5, 0.6307], ["Al", "2b", 0, 0.5, 0.7655]], "relaxed_in": "r²SCAN", "starting_structure": "a calculated one from the Alexandria database"}, "ground_state": {"method": "r²SCAN", "program": "dft", "energy_above_hull_meV_per_atom": 56, "magnetic_order": "ferromagnetic", "kind_of_order_is_decided_in_this_method": false}, "notes_on_the_results": {"notes": ["The plasma frequency is 4.80 eV along a, 2.80 along b and 1.94 along c, with a root mean square of 3.40.", "The resistivity times λ is 8.72 × 10⁻¹⁶ Ω m² along a, 21.0 along b and 49.9 along c, with a harmonic mean of 16.5.", "The mean plasma frequency is 2.77 eV for the majority spin and 1.97 eV for the minority spin, which add in squares. In these sums the two spins have 0.29 and 0.43 states per eV and atom, with root-mean-square velocities of 4.31 and 2.50 × 10⁵ m/s. With one relaxation time, the current's spin polarisation is 33%, in favour of the majority spin.", "The remaining notes are on the crystal's structure and ground state.", "The magnetic order is undecided, since the lowest states are too close to rank with confidence. DFT often gives a metal weak moments that the real one lacks, so this one's may not be real."]}, "run_times": {"this_property": ["r²SCAN single point with band energies, 5 runs (7 atoms, 720 k-points, spin-polarised): from 34 s (bands at 120 k-points) to 42 s (bands at 777 k-points) on 16 vCPUs (AMD EPYC), summing to 3.1 min.", "BoltzTraP2, band interpolation and Boltzmann transport, 3 runs (7 atoms): from 4 s (11 bands, 120 irreducible k-points) to 9 s (12 bands, 777 irreducible k-points) on 4 vCPUs (AMD EPYC), summing to 19 s.", "Together these used 51 vCPU-minutes."]}}